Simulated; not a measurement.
{"formula": "Pb3O2Br2", "space_group": "Pnma", "property": "relaxed structure and formation energy", "method": {"name": "r²SCAN+rVV10", "program": "dft", "known_error": "On compounds with a large volume per atom in our tests, it missed measured formation enthalpies by 0.06 eV per atom and volumes by 1.7% on average. Its competing phases and elements may have used any of our builds. Put on one zero, their energies agreed within 0.13 meV per atom in nine of ten, but about one magnetic run in fifty ended in another state."}, "notes": ["A learned potential took the relaxation's first steps, and DFT finished it. No distortion of lower symmetry was looked for, except any that an order of spins or orbitals brings, so the crystal may be unstable against one.", "The values with spin–orbit coupling rest on a further run, with no atom moved. All the others leave it out. In our tests on four compounds of Pb, formation energies lay 0.12 eV per atom below measured enthalpies on average without the coupling, and 0.03 below with it.", "The hull is built from a list of measured and predicted phases of these elements, in the same method. Most of those were relaxed by a learned potential and then loosely by DFT, which in a few left the potential's cell as it was.", "Without spin–orbit coupling, which lowers free atoms of Tl, Pb, Bi and Po, the cohesive energy is too high.", "A label such as Pb1 counts that element's sites, in the structure's order.", "The formation energy is relative to fcc Pb, O₂ molecules and solid Br₂.", "Our list of phases has no other structure of this formula, so none was compared.", "The gap in r²SCAN+rVV10 is typically 20 to 30% too narrow, by our tests.", "With spin–orbit coupling a gap in r²SCAN+rVV10 is usually too narrow, so it needn't be nearer the real one than the gap without."], "caution": "Some of these results are doubtful; see the notes after them.", "structure": {"cell": {"a": 12.229, "b": 5.876, "c": 9.787}, "sites": [["Pb", "4c", 0.0583, 0.25, 0.2118], ["Pb", "4c", 0.0776, 0.25, 0.5802], ["Pb", "4c", 0.286, 0.25, 0.8698], ["O", "8d", 0.079, 0.0042, 0.3905], ["Br", "4c", 0.3113, 0.25, 0.1966], ["Br", "4c", 0.369, 0.25, 0.5758]], "relaxed_in": "r²SCAN+rVV10", "before_relaxation": {"source": "a measured one from the Crystallography Open Database", "space_group": "Pnma", "cell": {"a": 12.248, "b": 5.874, "c": 9.81}, "sites": [["Pb", "4c", 0.0576, 0.25, 0.2122], ["Pb", "4c", 0.0777, 0.25, 0.578], ["Pb", "4c", 0.2882, 0.25, 0.8677], ["O", "8d", 0.0783, 0.0039, 0.3898], ["Br", "4c", 0.3104, 0.25, 0.1955], ["Br", "4c", 0.3708, 0.25, 0.5749]]}}, "values": {"formation_energy_eV_per_atom": -1.26, "energy_above_hull_meV_per_atom": 0, "cohesive_energy_eV_per_atom": 3.83, "band_gap_eV": 2.61, "gap_is_direct": false, "least_direct_gap_eV": 2.69, "density_g_per_cm3": 7.68, "volume_Å3_per_atom": 25.12, "magnetic_order": "none", "formation_energy_with_spin_orbit_eV_per_atom": -1.146, "band_gap_with_spin_orbit_eV": 2.42, "least_direct_gap_with_spin_orbit_eV": 2.48, "dimensions_of_bonding": 3, "is_polar": false, "nearest_neighbours_Å": {"Pb–O": 2.24, "Pb–Br": 3.05}, "neighbours": {"Pb1": "2 O at 2.28 Å (79° apart), 5 Br at 3.10 to 3.65 Å and 1 Pb at 3.61 Å", "Pb2": "4 O (2 at 2.35 and 2 at 2.45 Å) and 3 Br (2 at 3.43 and 1 at 3.56 Å) [2 more Br at 4.22 to 4.24 Å]", "Pb3": "2 O at 2.24 Å (84° apart), 4 Br (1 at 3.05, 1 at 3.21 and 2 at 3.59 Å) and 1 Pb at 3.60 Å [2 more Br at 4.04 Å]", "O": "4 Pb at 2.24 to 2.45 Å", "Br1": "7 Pb at 3.10 to 3.59 Å", "Br2": "5 Pb at 3.05 to 3.65 Å"}, "lowest_mixture_of_other_formulas": [{"formula": "Pb13O10Br6", "space_group": "C2/c", "share_of_atoms": 0.654, "formation_energy_eV_per_atom": -1.266, "structure_is_from": "the Materials Project"}, {"formula": "Pb9O4Br10", "space_group": "P4/n", "share_of_atoms": 0.346, "formation_energy_eV_per_atom": -1.188, "structure_is_from": "the Materials Project"}], "energy_above_that_mixture_meV_per_atom": -21}, "measured": ["Measured at an unlisted temperature: a = 12.248 Å, b = 5.874 Å and c = 9.810 Å (Norén et al., Materials Research Bulletin 37, 1431, 2002; COD 1531957). The relaxed volume is 0.4% smaller. In the measured cell, the relaxed fractional coordinates put every atom within 0.04 Å of its measured place.", "Measured: formation enthalpy -738.06 kJ/mol.", "Measured: volume 25.20 Å³/atom (diffraction)."], "notes_on_the_results": {"notes": ["Through its 2 O and 5 Br, Pb1 shares faces with 2 Pb, edges with 7 Pb, and corners with 10 Pb. Through its 4 O and 3 Br, Pb2 shares a face with 1 Pb, edges with 10 Pb, and corners with 5 Pb. Through its 2 O and 4 Br, Pb3 shares faces with 3 Pb, edges with 3 Pb, and corners with 13 Pb (Pb–Br–Pb 87 to 171°).", "The relaxed crystal is itself among the listed phases, one from the Materials Project, and the Materials Project or the COD lists a sample in its space group.", "No moments survive from a start with parallel spins.", "The band gap is indirect, from a point near k = (0.02, 0.34, 0.3) to Γ. The least direct gap lies at a point near k = (0, 0, 0.33). Here k is in the reciprocal axes of the conventional cell.", "Its band edges weren't searched for again with spin–orbit coupling, so its gap with that may be too wide."]}, "run_times": {"relaxation_and_ground_state": ["r²SCAN+rVV10 single point, 2 runs (28 atoms): 21 s (8 k-points) and 25 s (16 k-points, spin-polarised) on 4 vCPUs.", "r²SCAN+rVV10 relaxation, 2 runs (28 atoms): 72 s (16 k-points, 8 steps) and 96 s (60 k-points, 2 steps) on 4 vCPUs (Intel Xeon).", "r²SCAN+rVV10 single point with band energies, 3 runs (28 atoms, 16 k-points): from 29 s (bands at 26 k-points) to 67 s (bands at 55 k-points) on 4 vCPUs, summing to 2.2 min.", "r²SCAN+rVV10+SOC single point with band energies (28 atoms, 8 k-points, bands at 15 k-points): 29 s on 16 vCPUs (AMD EPYC).", "Together these used 31 vCPU-minutes."]}}